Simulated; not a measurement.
{"formula": "HfH2", "space_group": "I4/mmm", "property": "electric field gradients and quadrupole couplings", "method": {"name": "r²SCAN", "program": "dft", "known_error": "In our tests on 74 crystals, 83 quadrupole couplings of various elements lay typically 10% from the measured ones, and within 25% four times in five, though small ones can be far off."}, "notes": ["The gradients are for atoms at rest. Vzz is the tensor's principal value of largest size. A coupling is the size of eQVzz/h, for the isotope's tabulated quadrupole moment Q (Stone, IAEA, INDC(NDS)-0833, 2021).", "Spin–orbit coupling is left out, which can move the gradients at and beside Hf. In our tests it moved some heavy elements' by next to nothing, and Bi's in Bi₂Se₃ by over half.", "Our tests had no ²H."], "caution": "Some of these results are doubtful; see the notes after them.", "values": {"sites": {"Hf": {"Vzz_1e21_V_per_m2": -3.29, "asymmetry": 0.0, "isotope": "177Hf", "quadrupole_coupling_size_MHz": 268, "highest_NQR_line_MHz": 57.5}, "H": {"Vzz_1e21_V_per_m2": 0.0}}}, "structure": {"cell": {"a": 3.465, "c": 4.308}, "sites": [["Hf", "2a", 0, 0, 0], ["H", "4d", 0, 0.5, 0.25]], "relaxed_in": "r²SCAN", "starting_structure": "a measured one from the Crystallography Open Database"}, "ground_state": {"method": "r²SCAN", "program": "dft", "energy_above_hull_meV_per_atom": 0, "magnetic_order": "none"}, "notes_on_the_results": {"notes": ["At H, Vzz is under 0.005 in size, and is counted as zero.", "At Hf, a coarser mesh of k-points may change the gradient by up to a quarter, or by 0.04 × 10²¹ V/m² where it is small."]}, "run_times": {"this_property": ["r²SCAN single point with electric field gradients (3 atoms, 34×34×34 k-mesh): 7 s on 16 vCPUs (AMD EPYC).", "r²SCAN single point with electric field gradients (3 atoms, 25×25×25 k-mesh): 8 s on 4 vCPUs (AMD EPYC).", "Together these used 2.4 vCPU-minutes."]}}